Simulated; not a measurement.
{"layers_of": "IrCp", "formula": "IrC5H5", "series": "Only the coverage changes.", "abbreviations": {"Cp": "cyclopentadienyl, C5H5"}, "face": "Ir(211)", "about": "Part of a network of reactions for the thermal atomic layer deposition of Ir on itself. The slab was cut from the crystal at rev-vdW-DF2's lattice (a = 3.859 Å), and is 8.5 Å thick, with its lowest 50% of atoms held. It has (111) terraces three atoms wide, between (100) steps. In rev-vdW-DF2's tests of this slab with Cl, CO and an adatom, a finer k-mesh than the energies' moved an energy of adsorption by up to 0.008 eV (0.4%), a wider cell (where the site was the same) by 0.009 eV (0.5%), and more held layers by 0.02 eV (1.2%), where the percentages are of those energies' mean size.", "method": "Plane-wave PAW DFT in our DFT code. rev-vdW-DF2 made the structures and vibrations, from starts that learned potentials proposed, and r²SCAN+rVV10, optB88-vdW and RPBE are single points on those structures. optB88-vdW is close kin to rev-vdW-DF2, so their agreement shows little. RPBE has no dispersion, so it binds large fragments too weakly, to the slab and to each other. A star marks what is adsorbed. Energies are electronic, with no zero-point energy unless they say so. PET-MAD ran with D3 dispersion. The slab is Ir72, with its lowest 36 atoms held, in a cell of 1.09 nm² by 27.5 Å, with a dipole correction. Its k-mesh is 2×2 shifted for structures and 3×3 shifted for energies, which are extrapolated from a Gaussian smearing of 0.2 eV. Each energy had a search for lower electronic states. rev-vdW-DF2's also tested for a magnet, and the other methods have spin only where it found one. Each layer is the lowest that was found with every copy whole and touching the slab, and with no atom of the slab over about 1.8 Å from its site. It has to repeat with the cell, so an order that doesn't fit is missed. Copies may not come within bonding distance, of about 1.25 single bonds, except by metal, Si or B atoms, or as bare P. Nothing here tests a layer against breaking up, or against a compound of the film. The cell holds only a few copies, and some counts can't pack evenly in it. So where the binding jumps, and by how much, depends on the cell as well as on the ligand. ", "known_errors": ["Against 9 binding energies of H, O and small molecules on Ru, Rh and Ir, derived from measurements, the mean absolute error was 0.33 eV (29% of the mean size) in rev-vdW-DF2, 0.49 (43%) in r²SCAN+rVV10, 0.33 (29%) in optB88-vdW and 0.29 (25%) in RPBE. In rev-vdW-DF2, all of them were too strong. RPBE's error is mostly that of NH₃ and two alkanes, which it binds too weakly or not at all. In rev-vdW-DF2, 7 differences between them of over 0.2 eV (0.61 on average) were 25% off, and 100% had the right sign. So rev-vdW-DF2 missed our pass mark (0.2 eV and 25%, with differences under 50% off and 85% right in sign). Trends between faces are barely tested. No measured case had a halogen, a precursor or a large ligand, or was on Mo or a compound.", "Against the 7 densest layers seen in vacuum on Ru and Rh, the mean absolute error was 0.10 of a layer (17% of the mean size) in rev-vdW-DF2, 0.14 (23%) in r²SCAN+rVV10, 0.10 (17%) in optB88-vdW and 0.08 (14%) in RPBE. Ours end where one more molecule binds by under 30 kT, partly at assumed temperatures, and Cl's and Br's were 56% and 31% too dense in rev-vdW-DF2, though slow sticking may limit the measured ones. Against 2 measured falls of binding with coverage on Ru, the mean absolute error was 0.18 eV (41% of the mean size) in rev-vdW-DF2, 0.15 (34%) in r²SCAN+rVV10, 0.18 (40%) in optB88-vdW and 0.07 (16%) in RPBE. So rev-vdW-DF2 met our pass mark (20% in the layers, and 0.2 eV and 50% in the falls). No measured case was of a large ligand, or on Mo or a compound.", "For 42 random fragments and faces, a search twice as long from another seed differed by 0.010 eV a copy on average over 216 counts (4% of their mean change with coverage), and 0.24 at worst, where no atom of the slab had moved by over 0.8 Å. Where one had, it was 0.037 eV a copy on average over 69 counts (11% of their mean change with coverage), and 0.23 at worst.", "In 54 random cases with no spin in the narrower cells, VASP's r²SCAN+rVV10 gave the changes in a copy's mean energy with coverage within 0.011 eV of this program's on average (2.4% of their mean size), and 0.05 eV at worst."], "search": "At each count the learned potential PET-MAD began 48 to 128 relaxations, of ordered and random arrangements and of changes to the lowest. Another learned potential also ranked the lowest, with short anneals. DFT relaxed up to 4 of each count, and a lower one may exist.", "reaction": "Ir(solid) + 5 CH4(g) → Ir(Cp)* + 7.5 H2(g)", "how_to_read": "A further copy's energy is the mean for those added since the row before. Structures have z from the clean slab's highest atom, and leave out H. Distances between copies leave out H.", "clean_face_in_rev-vdW-DF2": {"sides_Å": [[10.57, 0.0], [-2.11, 10.35]], "repeats_of_its_smallest_cell": 6, "work_function_eV": 5.53, "highest_atoms_Å": "Ir 5.99 0.87 -2.24; Ir 5.99 9.50 -2.24; Ir 3.88 2.59 -2.25; Ir 8.11 7.77 -2.24; Ir -0.35 6.05 -2.25; Ir 1.77 4.32 -2.24; Ir 0.00 8.63 -1.35; Ir 2.11 6.90 -1.35; Ir 0.00 0.00 -1.35; Ir 4.23 5.18 -1.35; Ir 6.34 3.45 -1.35; Ir 8.45 1.72 -1.35; Ir 2.45 9.48 -0.72; Ir 4.57 7.75 -0.72; Ir 2.45 0.85 -0.72; Ir 6.68 6.03 -0.72; Ir 8.79 4.30 -0.72; Ir 0.34 2.57 -0.72; Ir 4.87 1.65 0.00; Ir 6.98 -0.08 0.00; Ir 2.76 3.38 0.00; Ir 6.98 8.55 0.00; Ir -1.47 6.83 0.00; Ir 0.64 5.10 0.00"}, "layers": [{"copies": 1, "per_nm²": 0.9, "each_further_copy_eV": {"rev-vdW-DF2": 3.78, "r²SCAN+rVV10": 4.15, "optB88-vdW": 3.82, "RPBE": 5.22, "range": "1.44 eV, 34% of their mean size (0.37 eV without RPBE)", "signs": "agree"}, "in_rev-vdW-DF2": {"copies_by_their_bonds": {"Ir to 5 Ir": 1}, "bonds_to_the_slab_Å": {"Ir–Ir": "2.63 to 2.82"}, "mean_bader_charge_e": 0.3, "work_function_eV": 4.44, "largest_move_of_a_slab_atom_Å": 0.04, "structure_Å": "Ir 7.32 11.13 0.90; C 8.28 12.41 2.49; C 6.85 12.42 2.66; C 6.43 11.07 2.94; C 7.60 10.23 2.93; C 8.74 11.05 2.63"}}, {"copies": 2, "per_nm²": 1.8, "each_further_copy_eV": {"rev-vdW-DF2": 3.95, "r²SCAN+rVV10": 4.32, "optB88-vdW": 3.97, "RPBE": 5.47, "range": "1.52 eV, 34% of their mean size (0.37 eV without RPBE)", "signs": "agree"}, "mean_of_all_copies_eV": {"rev-vdW-DF2": 3.86, "r²SCAN+rVV10": 4.23, "optB88-vdW": 3.9, "RPBE": 5.35}, "in_rev-vdW-DF2": {"copies_by_their_bonds": {"Ir to 5 Ir": 2}, "bonds_to_the_slab_Å": {"Ir–Ir": "2.63 to 2.83"}, "to_the_nearest_other_copy_Å": "4.59", "mean_bader_charge_e": 0.22, "work_function_eV": 3.86, "largest_move_of_a_slab_atom_Å": 0.04, "structure_Å": "Ir -1.13 9.40 0.90; C -2.01 9.48 2.95; C -1.51 10.78 2.63; C -0.08 10.66 2.45; C 0.28 9.29 2.63; C -0.91 8.55 2.95; Ir 5.21 4.23 0.90; C 6.21 5.52 2.45; C 4.79 5.57 2.64; C 4.34 4.25 2.95; C 5.49 3.38 2.95; C 6.64 4.16 2.63"}}, {"copies": 3, "per_nm²": 2.7, "each_further_copy_eV": {"rev-vdW-DF2": 4.48, "r²SCAN+rVV10": 4.85, "optB88-vdW": 4.46, "RPBE": 6.42, "range": "1.96 eV, 39% of their mean size (0.39 eV without RPBE)", "signs": "agree"}, "mean_of_all_copies_eV": {"rev-vdW-DF2": 4.07, "r²SCAN+rVV10": 4.44, "optB88-vdW": 4.08, "RPBE": 5.71}, "in_rev-vdW-DF2": {"copies_by_their_bonds": {"Ir to 5 Ir": 3}, "bonds_to_the_slab_Å": {"Ir–Ir": "2.65 to 2.82"}, "to_the_nearest_other_copy_Å": "3.38", "mean_bader_charge_e": 0.13, "work_function_eV": 3.6, "largest_move_of_a_slab_atom_Å": 0.07, "structure_Å": "Ir 5.19 4.27 0.92; C 4.26 5.55 2.46; C 5.65 5.90 2.42; C 6.41 4.75 2.78; C 5.50 3.68 3.08; C 4.17 4.18 2.88; Ir 0.96 7.72 0.92; C 0.02 8.99 2.47; C 1.40 9.36 2.42; C 2.19 8.21 2.78; C 1.29 7.13 3.08; C -0.05 7.61 2.89; Ir 9.41 0.81 0.92; C 8.48 2.09 2.46; C 9.87 2.45 2.42; C 10.64 1.29 2.78; C 9.73 0.23 3.08; C 8.40 0.72 2.88"}}, {"copies": 4, "per_nm²": 3.7, "each_further_copy_eV": {"rev-vdW-DF2": 6.27, "r²SCAN+rVV10": 6.9, "optB88-vdW": 6.12, "RPBE": 8.05, "range": "1.93 eV, 28% of their mean size (0.78 eV without RPBE)", "signs": "agree"}, "mean_of_all_copies_eV": {"rev-vdW-DF2": 4.62, "r²SCAN+rVV10": 5.05, "optB88-vdW": 4.59, "RPBE": 6.29}, "in_rev-vdW-DF2": {"copies_by_their_bonds": {"Ir to 5 Ir": 2, "Ir to 2 Ir": 1, "C to 1 Ir (×2); Ir to 5 Ir": 1}, "bonds_to_the_slab_Å": {"C–Ir": "2.14 to 2.21", "Ir–Ir": "2.57 to 2.83"}, "to_the_nearest_other_copy_Å": "2.58 to 3.37", "contacts_of_bonding_length_between_copies": {"Ir–Ir": 1}, "mean_bader_charge_e": -0.01, "work_function_eV": 3.75, "largest_move_of_a_slab_atom_Å": 0.22, "structure_Å": "Ir 3.94 2.62 2.37; C 4.54 1.36 4.15; C 3.11 1.43 4.16; C 2.74 2.81 4.28; C 3.93 3.58 4.38; C 5.05 2.69 4.30; Ir 9.35 0.91 0.92; C 8.57 2.36 2.43; C 9.99 2.54 2.35; C 10.63 1.31 2.72; C 9.61 0.38 3.09; C 8.34 1.02 2.89; Ir 5.16 4.24 0.78; C 5.76 7.67 2.73; C 7.02 7.58 1.98; C 7.16 6.12 1.66; C 6.04 5.37 2.33; C 5.21 6.44 2.91; Ir 0.97 7.66 0.89; C 1.45 9.17 2.45; C 2.39 8.08 2.56; C 1.67 6.89 2.88; C 0.27 7.24 2.95; C 0.14 8.65 2.70"}}, {"copies": 5, "per_nm²": 4.6, "each_further_copy_eV": {"rev-vdW-DF2": 8.17, "r²SCAN+rVV10": 9.01, "optB88-vdW": 7.82, "RPBE": 9.44, "range": "1.62 eV, 19% of their mean size (1.19 eV without RPBE)", "signs": "agree"}, "mean_of_all_copies_eV": {"rev-vdW-DF2": 5.33, "r²SCAN+rVV10": 5.84, "optB88-vdW": 5.24, "RPBE": 6.92}, "in_rev-vdW-DF2": {"copies_by_their_bonds": {"Ir to 5 Ir": 2, "Ir to 1 Ir": 1, "Ir to 2 Ir": 1, "Ir to 3 Ir": 1}, "bonds_to_the_slab_Å": {"Ir–Ir": "2.48 to 2.82"}, "to_the_nearest_other_copy_Å": "2.09 to 3.29", "contacts_of_bonding_length_between_copies": {"Ir–Ir": 2, "C–Ir": 2}, "mean_bader_charge_e": 0.06, "work_function_eV": 3.91, "largest_move_of_a_slab_atom_Å": 0.14, "structure_Å": "Ir 3.47 11.90 2.58; C 5.12 10.13 5.66; C 4.81 9.97 4.34; C 3.40 10.35 4.11; C 2.91 10.71 5.46; C 3.93 10.59 6.36; Ir 7.36 2.51 0.83; C 6.06 3.46 3.30; C 6.86 2.53 4.09; C 8.15 2.47 3.50; C 8.28 3.48 2.49; C 6.96 4.05 2.29; Ir 7.93 7.47 2.16; C 9.32 7.77 3.83; C 8.12 8.56 4.06; C 7.05 7.65 4.29; C 7.57 6.33 4.18; C 8.97 6.39 3.94; Ir 3.08 1.60 1.95; C 2.27 1.77 4.03; C 2.33 0.39 3.65; C 1.46 0.20 2.52; C 0.80 1.45 2.27; C 1.32 2.42 3.17; Ir 3.03 6.03 0.90; C 1.93 6.22 2.82; C 2.32 7.52 2.37; C 3.76 7.57 2.35; C 4.25 6.29 2.76; C 3.13 5.45 3.05"}}, {"copies": 6, "per_nm²": 5.5, "each_further_copy_eV": {"rev-vdW-DF2": 10.33, "r²SCAN+rVV10": 10.77, "optB88-vdW": 10.65, "RPBE": 14.15, "range": "3.82 eV, 33% of their mean size (0.44 eV without RPBE)", "signs": "agree"}, "mean_of_all_copies_eV": {"rev-vdW-DF2": 6.16, "r²SCAN+rVV10": 6.66, "optB88-vdW": 6.14, "RPBE": 8.13}, "in_rev-vdW-DF2": {"copies_by_their_bonds": {"C to 1 Ir; Ir to 5 Ir": 3, "Ir to 2 Ir": 3}, "bonds_to_the_slab_Å": {"C–Ir": "2.06", "Ir–Ir": "2.58 to 2.83"}, "to_the_nearest_other_copy_Å": "2.58", "contacts_of_bonding_length_between_copies": {"H–Ir": 3, "Ir–Ir": 3}, "mean_bader_charge_e": -0.08, "work_function_eV": 3.68, "largest_move_of_a_slab_atom_Å": 0.17, "structure_Å": "Ir -1.13 9.35 0.84; C 0.74 10.19 1.70; C -0.03 9.43 2.65; C 0.66 8.16 2.84; C 1.78 8.14 2.08; C 1.91 9.36 1.31; Ir 7.32 2.44 0.84; C 9.20 3.29 1.70; C 8.43 2.53 2.65; C 9.11 1.26 2.84; C 10.24 1.24 2.08; C 10.36 2.45 1.31; Ir 3.09 5.90 0.84; C 4.97 6.74 1.70; C 4.20 5.98 2.65; C 4.89 4.71 2.84; C 6.01 4.69 2.08; C 6.14 5.90 1.31; Ir 5.93 0.98 2.44; C 5.87 -0.21 4.55; C 4.56 0.20 4.18; C 4.53 1.62 4.06; C 5.84 2.09 4.41; C 6.66 0.96 4.73; Ir 1.70 4.43 2.44; C 1.65 3.25 4.55; C 0.34 3.65 4.18; C 0.31 5.07 4.06; C 1.62 5.54 4.41; C 2.43 4.41 4.73; Ir 8.04 7.89 2.44; C 7.99 6.70 4.55; C 6.68 7.10 4.18; C 6.65 8.52 4.07; C 7.96 8.99 4.41; C 8.77 7.86 4.73"}}], "denser_layers": "The search stopped once further copies bound over 3.5 eV more weakly than a lone one on PET-MAD. Beyond 4 in the cell further copies bind over 3.5 eV more weakly than a lone one in rev-vdW-DF2, so those rows are forced packings. A real layer may saturate well before that.", "lower_structures": ["In rev-vdW-DF2, with 5 in the cell, a start in which a copy broke up ended 1.64 eV a cell lower, so that layer is at best metastable."], "whether_the_methods_agree_on_further_copies": {"margin_eV": 0.05, "on_each_member's_sign": {"agree": 6, "disagree": 0}, "on_each_pair's_order": {"agree": 15, "disagree": 0}}, "run_times": ["a search for a fragment's layers with the learned potential PET-MAD (138 atoms): 3,739 s on 16 vCPUs (AMD EPYC).", "anneals by molecular dynamics, and relaxations with a learned potential, and not DFT, 6 runs (83 to 138 atoms): 105 to 129 s each on one shared H100.", "relaxations with a learned potential, and not DFT, 6 runs (83 to 138 atoms): 2 to 3 s each on one shared H100.", "rev-vdW-DF2 relaxation of a slab in our DFT code, 21 runs (72 to 138 atoms): 37 to 842 s each on 16 vCPUs (AMD EPYC).", "rev-vdW-DF2 single point on a slab in our DFT code, with a search for lower electronic states, 8 runs (72 to 138 atoms): 43 to 803 s each on 16 vCPUs (AMD EPYC).", "r²SCAN+rVV10 single point on a slab in our DFT code, with a search for lower electronic states, 7 runs (72 to 138 atoms): 186 to 323 s each on 16 vCPUs (AMD EPYC).", "optB88-vdW single point on a slab in our DFT code, with a search for lower electronic states, 7 runs (72 to 138 atoms): 68 to 105 s each on 16 vCPUs (AMD EPYC).", "RPBE single point on a slab in our DFT code, with a search for lower electronic states, 7 runs (72 to 138 atoms): 53 to 84 s each on 16 vCPUs (AMD EPYC)."]}